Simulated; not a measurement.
{"material": "K(110) on B-ended ReB₂(0001) (rhenium diboride structure)", "family": "metal films on borides", "design": {"metal": "K(110)", "substrate": "ReB2(0001):B"}, "interface": "K(110) on B-ended ReB₂(0001) (rhenium diboride structure)", "metal_structure": "bcc", "model": "A clean film on a clean face, at 0 K. It is strained to a common cell with at least six of its atoms to a layer, and never to a smaller one or a multiple of that, even where the two lattices match, so it usually meets the face at many different sites. The work of adhesion is the work to part them, or twice the metal's surface energy if that is less. The contact angle follows from it by the Young–Dupré equation.", "method": "r²SCAN+rVV10 with PAW at 450 eV, in the DFT code. The learned potential PET-MAD searched for the face's reconstruction and the film's placing, and DFT relaxed the lowest that it found, with the ceramic's lower half held and the film's outer layers rigid. There is no dipole correction. Each material's crystal and surface energy, and an insulator's band edges, were calculated once beforehand, and aren't among this design's timed runs.", "check_against_measurements": {"summary": "The work of adhesion was compared with published wetting, mostly read at second hand (Samsonov 1973, Passerone 2006 and 2007, and others). Nearly all is of liquid drops, whose works were divided by 0.78, the median ratio of the liquids' measured tensions to the calculated surface energies. On 18 pairs, changes were 1.21 J/m² off, against 1.36 for predicting none. All 18 were calculated to wet fully, though 13 were measured at over 90°, perhaps on oxidised faces. Each value is then twice the metal's surface energy, whatever the substrate. With one disputed pair, Cu on TiB₂, the method is no better than predicting no change. The height is unchecked. Those pairs are all on TiB₂, ZrB₂ and HfB₂, so the other borides are unchecked, as are films of Sb, Bi and compounds.", "properties": {"work of adhesion": {"bar": "missed, with an error in a change of 1.21 J/m² where at most 0.45 was allowed, and 55% of signs right where 80% were needed", "least_change_taken_as_resolved": "1.3 J/m²"}}}, "known_limit": "The work to part is the strained film's, while the metal's surface energy is the unstrained one. The contact angle, the cap on the work of adhesion and any interface energy therefore mix the two, and may be biased where the strain changes the film's area by over 5%, as it does in this cell. The size of that bias wasn't calculated.", "warnings": ["This face's ending names its highest atoms, or an ionic crystal's highest cation, which needn't make up its whole outer plane."], "work_of_adhesion_J_per_m2": 0.26, "work_to_part_J_per_m2": 1.44, "work_to_part_before_sides_relax_J_per_m2": 1.49, "work_to_part_by_PET_MAD_J_per_m2": 1.23, "given_back_as_sides_relax_J_per_m2": {"film": 0.04, "ceramic": 0.02}, "contact_angle_degrees": 0, "metal_surface_energy_J_per_m2": 0.13, "ceramic_surface_energy_mean_of_both_faces_J_per_m2": 4.27, "first_layer_above_highest_ceramic_atom_angstrom": 2.55, "first_layer_to_nearest_ceramic_atom": {"K–Re": {"least_angstrom": 4.29, "mean_angstrom": 4.32, "film_atoms": 6, "film_atoms_near_the_least": 6, "near_means_within_angstrom": 0.35}, "K–B": {"least_angstrom": 2.85, "mean_angstrom": 2.87, "film_atoms": 6, "film_atoms_near_the_least": 6, "near_means_within_angstrom": 0.35}}, "in_the_top_angstrom_of_a_cell_of_the_bare_face": "2 B", "area_angstrom2": 109.0, "film_principal_strains": [-0.0339, -0.0535], "angle_as_laid_between_film_shortest_in_plane_bond_and_face_shortest_repeat_degrees": 0.0, "k_mesh": [3, 2, 1], "crystals": ["ReB₂ is indexed in P63/mmc, with a = 2.897 Å, c = 7.457 Å, as DFT relaxed it. It started from the Crystallography Open Database's entry 2310090, which PET-MAD relaxed first."], "structure_relaxed_by_PET_MAD": {"cell_angstrom": [[-4.346, -7.527, 0.0], [13.038, -2.509, 0.0], [0.0, 0.0, 37.818]], "elements": ["Re", "Re", "Re", "Re", "Re", "Re", "Re", "Re", "Re", "Re", "Re", "Re", "Re", "Re", "Re", "B", "B", "B", "B", "B", "B", "B", "B", "B", "B", "B", "B", "B", "B", "B", "B", "B", "B", "B", "B", "B", "B", "B", "B", "B", "B", "B", "B", "B", "B", "Re", "Re", "Re", "Re", "Re", "Re", "Re", "Re", "Re", "Re", "Re", "Re", "Re", "Re", "Re", "B", "B", "B", "B", "B", "B", "B", "B", "B", "B", "B", "B", "B", "B", "B", "B", "B", "B", "B", "B", "B", "B", "B", "B", "B", "B", "B", "B", "B", "B", "Re", "Re", "Re", "Re", "Re", "Re", "Re", "Re", "Re", "Re", "Re", "Re", "Re", "Re", "Re", "B", "B", "B", "B", "B", "B", "B", "B", "B", "B", "B", "B", "B", "B", "B", "B", "B", "B", "B", "B", "B", "B", "B", "B", "B", "B", "B", "B", "B", "B", "Re", "Re", "Re", "Re", "Re", "Re", "Re", "Re", "Re", "Re", "Re", "Re", "Re", "Re", "Re", "B", "B", "B", "B", "B", "B", "B", "B", "B", "B", "B", "B", "B", "B", "B", "B", "B", "B", "B", "B", "B", "B", "B", "B", "B", "B", "B", "B", "B", "B", "K", "K", "K", "K", "K", "K", "K", "K", "K", "K", "K", "K", "K", "K", "K", "K", "K", "K", "K", "K", "K", "K", "K", "K"], "positions_angstrom": [[5.794, -6.691, 5.5], [2.897, -6.691, 5.5], [-0.0, -6.691, 5.5], [-2.897, -6.691, 5.5], [7.243, -4.182, 5.5], [4.346, -4.182, 5.5], [1.448, -4.182, 5.5], [-1.449, -4.182, 5.5], [8.692, -6.691, 5.5], [8.692, -1.673, 5.5], [5.794, -1.673, 5.5], [2.897, -1.673, 5.5], [-0.0, -1.673, 5.5], [10.14, -4.182, 5.5], [7.243, -9.2, 5.5], [4.346, -5.854, 6.897], [1.449, -5.854, 6.897], [-1.449, -5.854, 6.897], [8.692, -8.364, 6.897], [5.794, -3.345, 6.897], [2.897, -3.345, 6.897], [-0.0, -3.345, 6.897], [10.14, -5.854, 6.897], [7.243, -5.854, 6.897], [2.897, -8.364, 6.897], [4.346, -0.836, 6.897], [1.449, -0.836, 6.897], [11.589, -3.345, 6.897], [8.692, -3.345, 6.897], [5.794, -8.364, 6.897], [5.794, -6.691, 7.626], [2.897, -6.691, 7.626], [-0.0, -6.691, 7.626], [-2.897, -6.691, 7.626], [7.243, -4.182, 7.626], [4.346, -4.182, 7.626], [1.448, -4.182, 7.626], [-1.449, -4.182, 7.626], [8.692, -6.691, 7.626], [8.692, -1.673, 7.626], [5.794, -1.673, 7.626], [2.897, -1.673, 7.626], [-0.0, -1.673, 7.626], [10.14, -4.182, 7.626], [7.243, -9.2, 7.626], [4.346, -5.854, 9.138], [1.449, -5.854, 9.138], [-1.449, -5.854, 9.138], [8.692, -8.364, 9.138], [5.794, -3.345, 9.138], [2.897, -3.345, 9.138], [-0.0, -3.345, 9.138], [10.14, -5.854, 9.138], [7.243, -5.854, 9.138], [2.897, -8.364, 9.138], [4.346, -0.836, 9.138], [1.449, -0.836, 9.138], [11.589, -3.345, 9.138], [8.692, -3.345, 9.138], [5.794, -8.364, 9.138], [5.794, -6.691, 10.646], [2.897, -6.691, 10.646], [0.0, -6.691, 10.646], [-2.897, -6.691, 10.646], [7.243, -4.182, 10.646], [4.346, -4.182, 10.646], [1.449, -4.182, 10.646], [-1.449, -4.182, 10.646], [8.692, -6.691, 10.646], [8.692, -1.673, 10.646], [5.794, -1.673, 10.646], [2.897, -1.673, 10.646], [0.0, -1.673, 10.646], [10.14, -4.182, 10.646], [7.243, -9.2, 10.646], [4.346, -5.854, 11.371], [1.449, -5.854, 11.371], [-1.449, -5.854, 11.371], [8.692, -8.364, 11.371], [5.794, -3.345, 11.371], [2.897, -3.345, 11.371], [0.0, -3.345, 11.371], [10.14, -5.854, 11.371], [7.243, -5.854, 11.371], [2.897, -8.364, 11.371], [0.0, -8.364, 11.371], [1.449, -0.836, 11.371], [11.589, -3.345, 11.371], [8.692, -3.345, 11.371], [5.794, -8.364, 11.371], [5.796, -6.692, 12.89], [2.898, -6.692, 12.889], [0.001, -6.692, 12.891], [-2.895, -6.691, 12.89], [7.244, -4.183, 12.891], [4.348, -4.182, 12.888], [1.45, -4.183, 12.89], [-1.447, -4.183, 12.889], [8.694, -6.691, 12.89], [8.693, -1.674, 12.889], [5.796, -1.674, 12.888], [2.9, -1.673, 12.89], [0.002, -1.675, 12.89], [10.141, -4.184, 12.89], [7.245, -9.202, 12.889], [4.345, -5.857, 14.386], [1.447, -5.858, 14.387], [-1.449, -5.855, 14.392], [8.694, -8.364, 14.388], [5.795, -3.345, 14.389], [2.899, -3.346, 14.386], [-0.001, -3.35, 14.39], [10.143, -5.858, 14.39], [7.245, -5.856, 14.39], [2.895, -8.368, 14.389], [0.003, -8.366, 14.391], [1.45, -0.838, 14.389], [11.588, -3.351, 14.386], [8.689, -3.348, 14.388], [5.795, -8.368, 14.385], [5.795, -6.695, 15.09], [2.894, -6.7, 15.089], [-0.005, -6.696, 15.097], [-2.897, -6.688, 15.091], [7.237, -4.182, 15.096], [4.352, -4.179, 15.085], [1.45, -4.184, 15.096], [-1.449, -4.182, 15.091], [8.7, -6.691, 15.09], [4.342, -9.202, 15.089], [5.795, -1.676, 15.09], [2.906, -1.674, 15.091], [-0.001, -1.681, 15.088], [10.136, -4.191, 15.094], [7.25, -9.206, 15.089], [4.346, -5.854, 16.597], [1.449, -5.865, 16.598], [-1.452, -5.837, 16.609], [8.697, -8.356, 16.602], [5.79, -3.328, 16.608], [2.91, -3.341, 16.597], [-0.018, -3.35, 16.608], [10.152, -5.87, 16.608], [7.254, -5.865, 16.608], [2.882, -8.376, 16.606], [0.025, -8.382, 16.61], [1.445, -0.839, 16.604], [11.597, -3.358, 16.598], [8.687, -3.347, 16.6], [5.793, -8.366, 16.596], [4.35, -7.53, 18.187], [1.453, -7.536, 18.4], [-1.452, -7.53, 18.192], [-4.338, -7.535, 18.219], [5.797, -5.028, 18.202], [2.904, -5.025, 18.362], [-0.008, -5.019, 18.311], [-2.888, -5.024, 18.47], [7.234, -7.526, 18.336], [7.247, -2.517, 18.446], [4.349, -2.506, 18.434], [1.452, -2.508, 18.23], [-1.437, -2.515, 18.408], [8.69, -5.032, 18.224], [10.144, -2.513, 18.349], [2.891, -6.694, 18.237], [0.014, -6.695, 18.199], [-2.892, -6.686, 18.295], [7.24, -9.202, 18.196], [4.343, -4.173, 18.231], [1.461, -4.195, 18.19], [-1.446, -4.183, 18.446], [8.698, -6.711, 18.319], [5.792, -6.698, 18.321], [5.802, -1.678, 18.486], [2.909, -1.684, 18.262], [-0.001, -1.678, 18.308], [10.154, -4.187, 18.211], [7.25, -4.177, 18.253], [4.345, -9.218, 18.23], [8.333, -8.843, 20.74], [3.544, -8.064, 20.739], [12.564, -10.419, 20.745], [5.542, -12.877, 20.758], [1.354, -11.497, 20.743], [9.342, -13.54, 20.771], [8.153, -11.532, 24.718], [3.838, -10.768, 24.708], [-0.616, -10.133, 24.756], [10.643, -7.93, 24.624], [6.168, -7.058, 24.594], [1.755, -6.407, 24.68], [7.16, -9.454, 28.57], [2.814, -8.618, 28.57], [11.506, -10.29, 28.57], [4.987, -13.218, 28.57], [0.641, -12.381, 28.57], [9.333, -14.054, 28.57], [8.246, -11.754, 32.318], [3.9, -10.918, 32.318], [-0.446, -10.081, 32.318], [10.419, -7.99, 32.318], [6.073, -7.154, 32.318], [1.727, -6.318, 32.318]]}, "structure_relaxed_by_DFT": {"cell_angstrom": [[-4.346, -7.527, 0.0], [13.038, -2.509, 0.0], [0.0, 0.0, 37.818]], "elements": ["Re", "Re", "Re", "Re", "Re", "Re", "Re", "Re", "Re", "Re", "Re", "Re", "Re", "Re", "Re", "B", "B", "B", "B", "B", "B", "B", "B", "B", "B", "B", "B", "B", "B", "B", "B", "B", "B", "B", "B", "B", "B", "B", "B", "B", "B", "B", "B", "B", "B", "Re", "Re", "Re", "Re", "Re", "Re", "Re", "Re", "Re", "Re", "Re", "Re", "Re", "Re", "Re", "B", "B", "B", "B", "B", "B", "B", "B", "B", "B", "B", "B", "B", "B", "B", "B", "B", "B", "B", "B", "B", "B", "B", "B", "B", "B", "B", "B", "B", "B", "Re", "Re", "Re", "Re", "Re", "Re", "Re", "Re", "Re", "Re", "Re", "Re", "Re", "Re", "Re", "B", "B", "B", "B", "B", "B", "B", "B", "B", "B", "B", "B", "B", "B", "B", "B", "B", "B", "B", "B", "B", "B", "B", "B", "B", "B", "B", "B", "B", "B", "Re", "Re", "Re", "Re", "Re", "Re", "Re", "Re", "Re", "Re", "Re", "Re", "Re", "Re", "Re", "B", "B", "B", "B", "B", "B", "B", "B", "B", "B", "B", "B", "B", "B", "B", "B", "B", "B", "B", "B", "B", "B", "B", "B", "B", "B", "B", "B", "B", "B", "K", "K", "K", "K", "K", "K", "K", "K", "K", "K", "K", "K", "K", "K", "K", "K", "K", "K", "K", "K", "K", "K", "K", "K"], "positions_angstrom": [[5.794, -6.691, 5.5], [2.897, -6.691, 5.5], [-0.0, -6.691, 5.5], [-2.897, -6.691, 5.5], [7.243, -4.182, 5.5], [4.346, -4.182, 5.5], [1.448, -4.182, 5.5], [-1.449, -4.182, 5.5], [8.692, -6.691, 5.5], [8.692, -1.673, 5.5], [5.794, -1.673, 5.5], [2.897, -1.673, 5.5], [-0.0, -1.673, 5.5], [10.14, -4.182, 5.5], [7.243, -9.2, 5.5], [4.346, -5.854, 6.897], [1.449, -5.854, 6.897], [-1.449, -5.854, 6.897], [8.692, -8.364, 6.897], [5.794, -3.345, 6.897], [2.897, -3.345, 6.897], [-0.0, -3.345, 6.897], [10.14, -5.854, 6.897], [7.243, -5.854, 6.897], [2.897, -8.364, 6.897], [4.346, -0.836, 6.897], [1.449, -0.836, 6.897], [11.589, -3.345, 6.897], [8.692, -3.345, 6.897], [5.794, -8.364, 6.897], [5.794, -6.691, 7.626], [2.897, -6.691, 7.626], [-0.0, -6.691, 7.626], [-2.897, -6.691, 7.626], [7.243, -4.182, 7.626], [4.346, -4.182, 7.626], [1.448, -4.182, 7.626], [-1.449, -4.182, 7.626], [8.692, -6.691, 7.626], [8.692, -1.673, 7.626], [5.794, -1.673, 7.626], [2.897, -1.673, 7.626], [-0.0, -1.673, 7.626], [10.14, -4.182, 7.626], [7.243, -9.2, 7.626], [4.346, -5.854, 9.138], [1.449, -5.854, 9.138], [-1.449, -5.854, 9.138], [8.692, -8.364, 9.138], [5.794, -3.345, 9.138], [2.897, -3.345, 9.138], [-0.0, -3.345, 9.138], [10.14, -5.854, 9.138], [7.243, -5.854, 9.138], [2.897, -8.364, 9.138], [4.346, -0.836, 9.138], [1.449, -0.836, 9.138], [11.589, -3.345, 9.138], [8.692, -3.345, 9.138], [5.794, -8.364, 9.138], [5.794, -6.691, 10.646], [2.897, -6.691, 10.646], [0.0, -6.691, 10.646], [-2.897, -6.691, 10.646], [7.243, -4.182, 10.646], [4.346, -4.182, 10.646], [1.449, -4.182, 10.646], [-1.449, -4.182, 10.646], [8.692, -6.691, 10.646], [8.692, -1.673, 10.646], [5.794, -1.673, 10.646], [2.897, -1.673, 10.646], [0.0, -1.673, 10.646], [10.14, -4.182, 10.646], [7.243, -9.2, 10.646], [4.346, -5.854, 11.371], [1.449, -5.854, 11.371], [-1.449, -5.854, 11.371], [8.692, -8.364, 11.371], [5.794, -3.345, 11.371], [2.897, -3.345, 11.371], [0.0, -3.345, 11.371], [10.14, -5.854, 11.371], [7.243, -5.854, 11.371], [2.897, -8.364, 11.371], [0.0, -8.364, 11.371], [1.449, -0.836, 11.371], [11.589, -3.345, 11.371], [8.692, -3.345, 11.371], [5.794, -8.364, 11.371], [5.794, -6.691, 12.871], [2.896, -6.69, 12.871], [-0.0, -6.69, 12.873], [-2.897, -6.69, 12.872], [7.243, -4.181, 12.872], [4.345, -4.181, 12.871], [1.449, -4.182, 12.871], [-1.448, -4.182, 12.872], [8.692, -6.69, 12.872], [8.692, -1.673, 12.871], [5.794, -1.672, 12.872], [2.898, -1.672, 12.872], [-0.0, -1.672, 12.872], [10.14, -4.181, 12.871], [7.243, -9.2, 12.87], [4.345, -5.855, 14.377], [1.448, -5.856, 14.38], [-1.449, -5.855, 14.382], [8.692, -8.364, 14.379], [5.795, -3.345, 14.38], [2.898, -3.346, 14.379], [0.001, -3.347, 14.38], [10.141, -5.855, 14.381], [7.244, -5.855, 14.379], [2.897, -8.365, 14.38], [0.001, -8.364, 14.382], [1.449, -0.837, 14.379], [11.588, -3.348, 14.378], [8.69, -3.346, 14.38], [5.795, -8.365, 14.378], [5.794, -6.692, 15.069], [2.895, -6.694, 15.068], [-0.003, -6.692, 15.074], [-2.898, -6.69, 15.07], [7.24, -4.182, 15.072], [4.347, -4.18, 15.066], [1.45, -4.184, 15.07], [-1.448, -4.181, 15.069], [8.694, -6.691, 15.068], [4.344, -9.199, 15.068], [5.795, -1.673, 15.07], [2.9, -1.672, 15.07], [-0.001, -1.674, 15.068], [10.137, -4.183, 15.07], [7.245, -9.202, 15.066], [4.342, -5.855, 16.58], [1.451, -5.86, 16.585], [-1.456, -5.846, 16.59], [8.691, -8.36, 16.586], [5.79, -3.337, 16.589], [2.901, -3.345, 16.582], [-0.006, -3.346, 16.588], [10.144, -5.861, 16.59], [7.248, -5.861, 16.585], [2.891, -8.367, 16.589], [0.01, -8.371, 16.59], [1.445, -0.837, 16.584], [11.592, -3.35, 16.582], [8.687, -3.342, 16.584], [5.795, -8.365, 16.581], [4.35, -7.525, 18.188], [1.449, -7.524, 18.279], [-1.455, -7.526, 18.186], [-4.346, -7.534, 18.213], [5.795, -5.027, 18.185], [2.898, -5.02, 18.278], [0.001, -5.02, 18.232], [-2.899, -5.02, 18.3], [7.237, -7.528, 18.238], [7.245, -2.514, 18.283], [4.342, -2.512, 18.277], [1.452, -2.508, 18.221], [-1.446, -2.507, 18.256], [8.687, -5.019, 18.208], [10.14, -2.51, 18.277], [2.899, -6.688, 18.214], [0.0, -6.69, 18.188], [-2.9, -6.693, 18.235], [7.236, -9.205, 18.171], [4.341, -4.186, 18.187], [1.456, -4.186, 18.164], [-1.446, -4.182, 18.258], [8.689, -6.693, 18.244], [5.794, -6.693, 18.237], [5.795, -1.674, 18.297], [2.896, -1.673, 18.211], [0.004, -1.676, 18.244], [10.139, -4.176, 18.17], [7.242, -4.184, 18.215], [4.35, -9.205, 18.194], [8.3, -8.789, 20.834], [3.536, -8.126, 20.851], [12.515, -10.416, 20.853], [5.574, -12.778, 20.847], [1.27, -11.593, 20.857], [9.358, -13.635, 20.864], [8.288, -11.562, 24.86], [3.946, -10.773, 24.839], [-0.455, -10.053, 24.911], [10.623, -7.88, 24.829], [6.236, -7.034, 24.782], [1.83, -6.306, 24.811], [7.158, -9.429, 28.701], [2.812, -8.593, 28.701], [11.504, -10.266, 28.701], [4.985, -13.193, 28.701], [0.639, -12.357, 28.701], [9.331, -14.029, 28.701], [8.244, -11.729, 32.449], [3.898, -10.893, 32.449], [-0.448, -10.057, 32.449], [10.417, -7.966, 32.449], [6.071, -7.129, 32.449], [1.725, -6.293, 32.449]]}, "work_of_adhesion_is_capped": "The calculated work to part is larger than the metal's own work of cohesion, so the work of adhesion is the latter. The work to part is the interface's, and a margin of under about 0.1 J/m² doesn't settle which would break first.", "run_times": ["search of a film's placings with PET-MAD (204 atoms): 146 s on 16 vCPUs (AMD EPYC).", "r²SCAN+rVV10 relaxation of a slab, 5 runs (24 to 204 atoms): 45 to 1,969 s each on 16 vCPUs (Intel Xeon)."]}